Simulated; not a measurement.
{"formula": "UTiF7", "space_group": "P2_1", "property": "electric field gradients and quadrupole couplings", "method": {"name": "r²SCAN+U (U = 1 eV on uranium and 1.4 eV on Ti)", "program": "dft", "known_error": "In our tests on 74 crystals, none a known magnet or with a U, 83 quadrupole couplings lay typically 10% from the measured ones, but small ones can be far off, and in four salts with nearly degenerate d orbitals Fe's Mössbauer splittings were mostly 1.6 to 3 times too large."}, "notes": ["The gradients are for atoms at rest. Vzz is the tensor's principal value of largest size. A coupling is the size of eQVzz/h, for the isotope's tabulated quadrupole moment Q (Stone, IAEA, INDC(NDS)-0833, 2021). A site's number counts its element's sites in the structure's order.", "Spin–orbit coupling is left out, which can move the gradients at and beside U. In our tests it moved some heavy elements' by next to nothing, and Bi's in Bi₂Se₃ by over half.", "The gradients are those of the magnetic state, whose order, uneven filling of the orbitals or slight distortion can give a site a gradient or an asymmetry that the structure's symmetry forbids. Where it makes a site's atoms differ, the largest is given. An NQR line leaves out the hyperfine field of that order, which would split it.", "The remaining notes are on the crystal's structure and ground state.", "The ground state's moments on uranium are the spins alone, without the orbital moments that spin–orbit coupling brings. The real moments on uranium, and their order, may be quite different, or they may vanish.", "In our tests on five chlorides and bromides, the gap in r²SCAN with a U was up to 1.5 eV too narrow. We have tested no fluoride, whose gap may be several eV too narrow.", "r²SCAN+U can choose the wrong magnetic order, or give one to a crystal that really has none."], "caution": "The crystal's structure or ground state is in some doubt; see the notes after the results.", "values": {"sites": {"U": {"Vzz_1e21_V_per_m2": null}, "Ti": {"Vzz_1e21_V_per_m2": 4.93, "asymmetry": 0.18, "Vzz_axis": "towards a neighbouring F", "isotope": "49Ti", "quadrupole_coupling_size_MHz": 29.5, "highest_NQR_line_MHz": 6.29}, "F1": {"Vzz_1e21_V_per_m2": 7.73, "asymmetry": 0.08}, "F2": {"Vzz_1e21_V_per_m2": 6.52, "asymmetry": 0.66}, "F3": {"Vzz_1e21_V_per_m2": 7.26, "asymmetry": 0.21}, "F4": {"Vzz_1e21_V_per_m2": 7.35, "asymmetry": 0.03}, "F5": {"Vzz_1e21_V_per_m2": 6.52, "asymmetry": 0.12}, "F6": {"Vzz_1e21_V_per_m2": 7.69, "asymmetry": 0.12}, "F7": {"Vzz_1e21_V_per_m2": 7.58, "asymmetry": 0.12}}}, "structure": {"cell": {"a": 5.968, "b": 5.783, "c": 8.191, "beta": 101.35}, "sites": [["U", "2a", 0.1636, 0, 0.1982], ["Ti", "2a", 0.312, 0.0061, 0.7276], ["F", "2a", 0.0563, 0.7768, 0.7098], ["F", "2a", 0.0513, 0.6868, 0.0184], ["F", "2a", 0.0943, 0.2747, 0.7122], ["F", "2a", 0.276, 1.0019, 0.4908], ["F", "2a", 0.3567, 0.0107, 0.9652], ["F", "2a", 0.4415, 0.2615, 0.2522], ["F", "2a", 0.4368, 0.7396, 0.2649]], "relaxed_in": "r²SCAN+U (U = 1 eV on uranium and 1.4 eV on Ti)", "starting_structure": "a guess, made by putting other elements into another crystal's structure, and relaxing or resizing it with learned potentials"}, "ground_state": {"method": "r²SCAN+U", "program": "dft", "energy_above_hull_meV_per_atom": 0, "magnetic_order": "ferromagnetic", "kind_of_order_is_decided_in_this_method": false}, "notes_on_the_results": {"notes": ["In 10²¹ V/m², Vzz comes out as −15.5 (asymmetry 0.57) at U. That isn't given as a value, since the f shell may be partly filled, and this calculation can't be relied on for which of its orbitals are filled.", "The remaining notes are on the crystal's structure and ground state.", "The magnetic order is undecided, since the lowest states are too close to rank with confidence.", "The electrons with a U may settle in several states, and this is the lowest that a search found in this cell."]}, "run_times": {"this_property": ["r²SCAN+U single point with electric field gradients (18 atoms, 160 k-points, spin-polarised): 64 s on 16 vCPUs (Intel Xeon)."]}}